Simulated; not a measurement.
{"formula": "GdV(PO4)2", "space_group": "C2", "property": "altermagnetism and spin splitting", "method": {"name": "r²SCAN+U (U = 1 eV on V)", "program": "dft", "known_error": "Its classing of a given order agreed with a second analysis for all 137 antiferromagnets in our tests, so it is as sure as the calculated order and structure."}, "notes": ["These values belong to the calculated collinear order, which may well not be the real one, and another order would have others.", "The remaining notes are on the crystal's structure and ground state.", "In our tests on oxides, the gap in r²SCAN with a U missed measured ones by 0.5 eV on average, and was about as often too wide as too narrow.", "r²SCAN+U can choose the wrong magnetic order, or give one to a crystal that really has none."], "caution": "The crystal's structure or ground state is in some doubt; see the notes after the results.", "values": {"is_altermagnet": false, "largest_spin_moment_within_a_sphere_μB": 6.88}, "structure": {"cell": {"a": 7.796, "b": 5.219, "c": 7.044, "beta": 92.73}, "sites": [["Gd", "2a", 0, 0, 0], ["V", "2b", 0, 0.9511, 0.5], ["P", "4c", 0.134, 0.4455, 0.2704], ["O", "4c", 0.0047, 0.2206, 0.2905], ["O", "4c", 0.0406, 0.7072, 0.2652], ["O", "4c", 0.2118, 0.3939, 0.0776], ["O", "4c", 0.2418, 0.9378, 0.5578]], "relaxed_in": "r²SCAN+U (U = 1 eV on V)", "starting_structure": "a calculated one from the Alexandria database"}, "ground_state": {"method": "r²SCAN+U", "program": "dft", "energy_above_hull_meV_per_atom": 32, "magnetic_order": "antiferromagnetic", "kind_of_order_is_decided_in_this_method": false}, "notes_on_the_results": {"notes": ["In the calculated order, V spins are opposed in half of the V–V pairs at 4.69 Å and in all at 5.22 Å. In the calculated order, Gd spins are opposed in half of the Gd–Gd pairs at 4.69 Å and in all at 5.22 Å. The real crystal's pattern can be another.", "It isn't an altermagnet, since a translation takes one spin's atoms to the other's, which makes the two spins' bands the same at every k-point. None of the orders that were searched is one.", "The remaining notes are on the crystal's structure and ground state.", "The magnetic order is undecided, since the lowest states are too close to rank with confidence.", "The gap depends on the order: in r²SCAN+U and on the same k-points, another state, with a net moment of 5.0 μB per formula unit, has a gap that is 0.05 eV narrower."]}}